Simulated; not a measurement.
{"formula": "CeRh2O5", "space_group": "Pnma", "property": "spin–orbit splittings at the band edges", "method": {"name": "r²SCAN with spin–orbit coupling", "program": "dft", "known_error": "In our tests on 11 semiconductors with no atom heavier than tellurium, r²SCAN's split-off energies were typically 5% under the measured ones (in Carrier and Wei, arXiv:cond-mat/0403409), while its gaps are usually too narrow, and its spin splittings have had only one test against measurement (Sakano et al., arXiv:1205.3005)."}, "notes": ["The bands, and so the gap, were made self-consistent with spin–orbit coupling, with no atom moved.", "The crystal has an inversion, which with time reversal keeps every level twofold, so no band's spins are split.", "Coordinates of k are in the reciprocal axes of the conventional cell."], "caution": "Some of these results are doubtful; see the notes after them.", "structure": {"cell": {"a": 7.203, "b": 9.83, "c": 5.133}, "sites": [["Ce", "4c", 0.2367, 0.25, 0.2021], ["Rh", "8d", 0.0827, 0.5588, 0.2499], ["O", "4c", 0.3777, 0.25, 0.5829], ["O", "8d", 0.0167, 0.122, 0.4052], ["O", "8d", 0.1663, 0.0554, 0.9336]], "relaxed_in": "r²SCAN", "starting_structure": "a calculated one from the Materials Project"}, "values": {"r²SCAN_gap_without_the_coupling_eV": 0.78, "r²SCAN_gap_with_the_coupling_eV": 0.66, "valence_top_at": "near k = (0, 0.33, 0.21)", "conduction_bottom_at": "Γ", "valence_spin_splitting_meV": 0, "valence_spin_splitting_coefficient_α_eV_Å": 0, "conduction_spin_splitting_meV": 0, "conduction_spin_splitting_coefficient_α_eV_Å": 0}, "ground_state": {"method": "r²SCAN", "program": "dft", "energy_above_hull_meV_per_atom": 0, "magnetic_order": "none"}, "notes_on_the_results": {"notes": ["Without the coupling, the conduction edge at Γ has three levels within 38 meV. With it, the second pair of levels there lies 34 meV higher than the first, and the third 80 meV higher. The closest fit to one threefold level has a split-off energy of 56 meV, with the reverse of the coupling's sign in p orbitals. That doesn't count as a value, since they may be unrelated f levels of Ce.", "Without the coupling, the valence edge isn't a threefold level that lies clear of the other bands, so it gets no split-off energy.", "The remaining notes are on the crystal's structure and ground state.", "In our tests on compounds of Rh, Ir, Pd, Pt or Au with oxygen or a halogen, so narrow a gap in r²SCAN was typically 45 to 65% narrower than HSE06's, which may itself be too wide."]}, "run_times": {"this_property": ["r²SCAN+SOC single point with band energies (32 atoms, 54 k-points, with a search for the band edges over many further k-points): 38 s on 16 vCPUs (AMD EPYC)."]}}